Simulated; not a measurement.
{"formula": "Na2NiSe2", "space_group": "Cmc2_1", "property": "electric field gradients and quadrupole couplings", "method": {"name": "r²SCAN", "program": "our DFT code", "known_error": "In our tests on 74 crystals, 83 quadrupole couplings of various elements lay typically 10% from the measured ones, and within 25% four times in five, though small ones can be far off."}, "notes": ["The gradients are for atoms at rest. Vzz is the tensor's principal value of largest size. A coupling is the size of eQVzz/h, for the isotope's tabulated quadrupole moment Q (Stone, IAEA, INDC(NDS)-0833, 2021). A site's number counts its element's sites in the structure's order.", "The gradient at Ni is less sure than the known error says. In our repeats of gradients over 0.3 × 10²¹ V/m² that passed our other checks, our DFT code's and VASP's sizes differed by over a quarter at 17 of 48 sites of Ni and 12 of 44 of Ir, against 4% of all others."], "structure": {"cell": {"a": 3.518, "b": 10.75, "c": 11.211}, "sites": [["Na", "4a", 0, 0.0661, 0], ["Na", "4a", 0, 0.3246, 0.2161], ["Ni", "4a", 0, 0.3672, 0.8747], ["Se", "4a", 0, 0.0499, 0.2613], ["Se", "4a", 0, 0.2151, 0.4887]], "relaxed_in": "r²SCAN", "starting_structure": "a calculated one, made by putting other elements into a structure from the Materials Project or the Crystallography Open Database and relaxing it with the learned potential PET-OMat"}, "values": {"sites": {"Na1": {"Vzz_1e21_V_per_m2": 0.82, "asymmetry": 0.57, "Vzz_axis": "along a", "isotope": "23Na", "quadrupole_coupling_size_MHz": 2.07, "highest_NQR_line_MHz": 1.09}, "Na2": {"Vzz_1e21_V_per_m2": -0.45, "asymmetry": 0.31, "Vzz_axis": "along b (towards a neighbouring Se)", "isotope": "23Na", "quadrupole_coupling_size_MHz": 1.14, "highest_NQR_line_MHz": 0.579}, "Ni": {"Vzz_1e21_V_per_m2": -12.6, "asymmetry": 0.01, "isotope": "61Ni", "quadrupole_coupling_size_MHz": 49.4, "highest_NQR_line_MHz": 24.7}, "Se1": {"Vzz_1e21_V_per_m2": -14.3, "asymmetry": 0.13}, "Se2": {"Vzz_1e21_V_per_m2": -12.5, "asymmetry": 0.09}}}, "ground_state": {"method": "r²SCAN", "program": "our DFT code", "energy_above_hull_meV_per_atom": 19, "magnetic_order": "none"}, "notes_on_the_results": {"notes": ["The remaining notes are on the crystal's structure and ground state.", "At its size, the gap in r²SCAN is typically 20 to 40% too narrow, by our tests, and can be under half the real one."]}, "run_times": {"this_property": ["Our DFT code, r²SCAN single point with electric field gradients (10 atoms, 192 k-points): 47 s on 4 vCPUs (Intel Xeon)."]}}